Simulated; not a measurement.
{"formula": "Na2PaTiS4", "space_group": "P2/m", "property": "orbital make-up of the electronic states", "method": {"name": "r²SCAN, with Löwdin's projections of the states", "program": "our DFT code", "known_error": "In our tests on 61 crystals, our DFT code and VASP agreed within 0.05 eV on a centre and 1 point on a share nine times in ten, but another choice of orbitals often changes a share by 10 to 60% of itself, and typically moves a centre by 0.1 eV, or by 0.3 for an early metal's d and 0.7 for a metal's p."}, "notes": ["Our DFT code projects the states on free atoms' orbitals, made orthogonal by Löwdin's method, and our own script averages over energy, so counts and shares are approximate.", "A shell's centre is the mean energy of the middle 80% of its filled states, over all its element's atoms, and its marks are the means around their 10% and 90% points. Its count includes its share of the bonds, so a formally empty shell has one too.", "Energies are from the Fermi level, and states are counted down to −12 eV, or −17 for Pa 6d, Ti 3d and S 3p. A shell may have gaps between its marks, so its centre is a mean and needn't be a level. Weight in a distant band can pull a mark far out, and the centre too.", "In reality the 5f states of Pa are much changed by spin–orbit coupling and by correlation, which are left out, so their figures are only a rough guide.", "Densities of states are of both spins, and are converged to about 5%, except beside narrow peaks and in dips. Those at the Fermi level are averaged over about 0.1 eV, so beside a steep edge they take in its tail.", "The rest of the states lies in shells that aren't named, such as most elements' outer s, or in no orbital, as between the atoms. Most metals' empty p shells aren't projected on, so their neighbours' counts and shares take in part of that weight.", "The d shell of Pa is wide enough to take in part of the neighbours' states, so its weight in the filled states and at the Fermi level can be too high.", "The remaining notes are on the crystal's structure and ground state.", "Few compounds of Pa have been made, so a missing competing phase is likelier than usual.", "A partly filled 5f shell has several states in r²SCAN, and a calculation can end in one that is up to 0.1 eV per atom above the lowest, with another gap and another ranking of the magnetic orders.", "r²SCAN puts the filled 5f levels of protactinium too high and the empty ones too low, which can close a gap.", "r²SCAN can give a metal moments that are too large, or that the real one lacks, and can choose the wrong order."], "caution": "The crystal's structure or ground state is in some doubt; see the notes after the results.", "structure": {"cell": {"a": 6.509, "b": 3.82, "c": 7.091, "beta": 107.96}, "sites": [["Na", "1a", 0, 0, 0], ["Na", "1e", 0.5, 0.5, 0], ["Pa", "1f", 0, 0.5, 0.5], ["Ti", "1g", 0.5, 0, 0.5], ["S", "2m", 0.2572, 0, 0.7327], ["S", "2n", 0.2735, 0.5, 0.2813]], "relaxed_in": "r²SCAN", "starting_structure": "a calculated one from the Alexandria database"}, "values": {"filled_shells": {"Pa 6d": {"electrons_per_atom": 2.7, "centre_eV": null, "lower_mark_eV": null, "upper_mark_eV": -1.6}, "Pa 5f": {"electrons_per_atom": 1.8, "centre_eV": -1.83, "lower_mark_eV": -4.3, "upper_mark_eV": -0.4}, "Ti 3d": {"electrons_per_atom": 2.7, "centre_eV": -2.18, "lower_mark_eV": -6.0, "upper_mark_eV": -0.5}, "S 3p": {"electrons_per_atom": 4.7, "centre_eV": -4.15, "lower_mark_eV": -5.5, "upper_mark_eV": -3.0}}, "states_at_the_fermi_level_per_eV_per_atom": 0.041, "mean_states_per_eV_per_atom_in_ranges_from_the_fermi_level": {"−1.5 to 0 eV": 0.25, "−0.3 to 0 eV": 0.11, "0 to 0.3 eV": 0.099, "0 to 1.5 eV": 1.11}, "shares_at_the_fermi_level_percent": {"Ti 3d": 44, "Pa 6d": 25, "Pa 5f": 16, "S 3p": 9, "the rest": 7}, "states_at_the_fermi_level_per_eV_per_atom_of_its_element": {"Pa 6d": 0.082, "Pa 5f": 0.052, "Ti 3d": 0.15, "S 3p": 0.008}}, "ground_state": {"method": "r²SCAN", "program": "our DFT code", "energy_above_hull_meV_per_atom": 46, "magnetic_order": "antiferromagnetic", "kind_of_order_is_decided_in_this_method": false}, "notes_on_the_results": {"notes": ["Part of Pa 6d lies far down, among the s bands, which pull its lower mark down to −14.0 eV, and can pull its centre too, which comes out at −5.80 eV, so neither is given as a value.", "Within 1.5 eV of the Fermi level the density of states, per eV and atom and averaged over about 0.1 eV, is highest (1.90) at +0.70 eV. Unaveraged, it is under 0.002, as in a gap or a very light band, from about −2.62 to −1.02 eV.", "The remaining notes are on the crystal's structure and ground state.", "The ground state's moments on protactinium are the spins alone, without the orbital moments that spin–orbit coupling brings. The real moments on protactinium, and their order, may be quite different, or they may vanish.", "The magnetic order is undecided, since the lowest states are too close to rank with confidence.", "The ground state's bands, in r²SCAN, touch or overlap only slightly, and that functional can close a real gap."]}, "run_times": {"this_property": ["Our DFT code, r²SCAN single point with density of states (16 atoms, 162 k-points, 850-point k-mesh for the density of states, spin-polarised): 2.3 min on 16 vCPUs (Intel Xeon)."]}}